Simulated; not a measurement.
{"formula": "C24H24CoN6O4", "space_group": "P-1", "property": "orbital make-up of the electronic states", "method": {"name": "r²SCAN+rVV10, with Löwdin's projections of the states", "program": "our DFT code", "known_error": "In our tests on 61 crystals, our DFT code and VASP agreed within 0.05 eV on a centre and 1 point on a share nine times in ten, but another choice of orbitals often changes a share by 10 to 60% of itself, and typically moves a centre by 0.1 eV, or by 0.3 for an early metal's d and 0.7 for a metal's p."}, "notes": ["Our DFT code projects the states on free atoms' orbitals, made orthogonal by Löwdin's method, and our own script averages over energy, so counts and shares are approximate.", "A shell's centre is the mean energy of the middle 80% of its filled states, over all its element's atoms, and its marks are the means around their 10% and 90% points. Its count includes its share of the bonds, so a formally empty shell has one too.", "Energies are from the valence-band top, and states are counted down to −12 eV. A shell may have gaps between its marks, so its centre is a mean and needn't be a level. Weight in a distant band can pull a mark far out, and the centre too.", "The shares of the highest filled and the lowest empty state are means over any states that are degenerate with them. Those within 0.3 eV can differ, since a flatter band nearby can outweigh that state.", "The rest of the states lies in shells that aren't named, such as most elements' outer s, or in no orbital, as between the atoms. Most metals' empty p shells aren't projected on, so their neighbours' counts and shares take in part of that weight.", "The remaining notes are on the crystal's structure and ground state.", "Without a U, the gap in r²SCAN+rVV10 of a compound with moments on an open d shell can be several times too narrow.", "r²SCAN+rVV10 can choose the wrong magnetic order, or give one to a crystal that really has none."], "caution": "Some of these results are doubtful; see the notes after them.", "values": {"filled_shells": {"N 2p": {"electrons_per_atom": 3.0, "centre_eV": -5.5, "lower_mark_eV": -9.9, "upper_mark_eV": -3.0}, "H 1s": {"electrons_per_atom": 0.6, "centre_eV": -6.53, "lower_mark_eV": -10.1, "upper_mark_eV": -4.2}, "Co 3d": {"electrons_per_atom": 7.2, "centre_eV": -1.88, "lower_mark_eV": -5.0, "upper_mark_eV": -0.1}, "C 2p": {"electrons_per_atom": 2.6, "centre_eV": -6.0, "lower_mark_eV": -9.8, "upper_mark_eV": -2.4}, "O 2p": {"electrons_per_atom": 4.7, "centre_eV": -4.38, "lower_mark_eV": -8.3, "upper_mark_eV": -1.7}}, "shares_within_0.3_eV_of_the_valence_band_top_percent": {"Co 3d": 89, "O 2p": 6, "C 2p": 3, "N 2p": 1, "the rest": 1}, "shares_within_0.3_eV_of_the_conduction_band_bottom_percent": {"Co 3d": 83, "C 2p": 9, "O 2p": 5, "N 2p": 1, "the rest": 2}, "shares_of_the_highest_filled_state_percent": {"Co 3d": 88, "O 2p": 9, "C 2p": 1, "the rest": 1}, "shares_of_the_lowest_empty_state_percent": {"Co 3d": 83, "C 2p": 10, "O 2p": 5, "N 2p": 1, "the rest": 2}, "other_spins_edge_below_the_valence_band_top_eV": 0.6, "other_spins_edge_above_the_conduction_band_bottom_eV": 0.3, "top_and_bottom_have_opposite_spins": false}, "structure": {"cell": {"a": 5.002, "b": 9.196, "c": 11.423, "alpha": 92.64, "beta": 87.97, "gamma": 77.3}, "sites": [["N", "2i", 0.1003, 0.9205, 0.166], ["N", "2i", 0.1034, 0.8025, 0.3269], ["N", "2i", 0.3098, 0.8759, 0.3356], ["H", "2i", 0.0202, 0.5708, 0.6707], ["H", "2i", 0.0728, 0.2121, 0.508], ["H", "2i", 0.1182, 0.345, 0.6151], ["H", "2i", 0.1914, 0.2143, 0.8004], ["H", "2i", 0.132, 0.407, 0.9034], ["H", "2i", 0.2772, 0.31, 0.2651], ["H", "2i", 0.1958, 0.6623, 0.87], ["H", "2i", 0.3006, 0.7971, 0.7092], ["H", "2i", 0.1983, 0.4985, 0.2327], ["H", "2i", 0.1769, 0.8718, 0.5769], ["H", "2i", 0.4406, 0.0136, 0.2111], ["H", "2i", 0.4794, 0.1453, 0.3936], ["Co", "1a", 0, 0, 0], ["C", "2i", 0.0197, 0.1698, 0.7741], ["C", "2i", 0.0325, 0.7121, 0.4204], ["C", "2i", 0.1949, 0.4221, 0.303], ["C", "2i", 0.2787, 0.6036, 0.4615], ["C", "2i", 0.2964, 0.4472, 0.9437], ["C", "2i", 0.2997, 0.9457, 0.2367], ["C", "2i", 0.3295, 0.5902, 0.926], ["C", "2i", 0.3545, 0.4607, 0.4048], ["C", "2i", 0.3493, 0.7993, 0.6152], ["C", "2i", 0.4264, 0.2029, 0.0408], ["C", "2i", 0.4232, 0.6448, 0.5562], ["C", "2i", 0.4663, 0.3557, 0.0176], ["O", "2i", 0.1927, 0.1777, 0.0241], ["O", "2i", 0.3739, 0.8883, 0.9199]], "relaxed_in": "r²SCAN+rVV10", "starting_structure": "a measured one from the Crystallography Open Database"}, "ground_state": {"method": "r²SCAN+rVV10", "program": "our DFT code", "energy_above_hull_meV_per_atom": 187, "magnetic_order": "ferromagnetic", "kind_of_order_is_decided_in_this_method": false}, "notes_on_the_results": {"notes": ["What a shell has below the lowest energy that is counted, as in the 2s bands of N, O and F, is left out, so its count can be short. That limit may run through a band here, so the marks and centres of H 1s may depend on it.", "The remaining notes are on the crystal's structure and ground state.", "Its volume ends 5% smaller than in the measured structure from which it began.", "The magnetic order is undecided, since the lowest states are too close to rank with confidence."]}, "run_times": {"this_property": ["Our DFT code, r²SCAN+rVV10 single point with density of states (59 atoms, 45 k-points, 420-point k-mesh for the density of states, spin-polarised): 15 min on 16 vCPUs (AMD EPYC)."]}}